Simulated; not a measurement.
{"formula": "W3MoSe6S2", "space_group": "P3m1", "property": "effective masses", "method": {"name": "r²SCAN+rVV10 without spin–orbit coupling or phonons, as the bare bands' conductivity masses, averaged over each edge's carriers at 300 K", "program": "The DFT code and BoltzTraP2 26.3.1", "known_error": "In our tests against HSE06 with spin–orbit coupling, r²SCAN's mean masses were 8% off for the electrons of 12 semiconductors and 13% off for the holes of nine, which were mostly too light."}, "notes": ["A carrier's mass is the harmonic mean over directions.", "The distance to the next band is the least at one k-point, among the states within 0.1 eV of the edge.", "A density-of-states mass gives the effective density of states at 300 K, and can lie under the conductivity mass where a band isn't parabolic.", "Spin–orbit coupling on its heavy atoms can change the masses markedly.", "Values are capped at 50 mₑ. A heavier mass is only rough, and the interpolation's noise can make it far too light."], "caution": "The crystal's structure or ground state is in some doubt; see the notes after the results.", "values": {"electron_mass_mₑ": 0.43, "electron_masses_by_direction_mₑ": {"in the ab plane": 0.29, "along c": "over 50"}, "electron_density_of_states_mass_mₑ": 0.95, "effective_density_of_conduction_states_at_300_K_per_cm3": 2.3e+19, "conduction_bottom_at": "K", "distance_to_the_next_conduction_band_eV": 0.61, "hole_mass_mₑ": 1.0, "hole_masses_by_direction_mₑ": {"in the ab plane": 0.78, "along c": 2.7}, "hole_density_of_states_mass_mₑ": 0.88, "effective_density_of_valence_states_at_300_K_per_cm3": 2.1e+19, "valence_top_at": "Γ", "distance_to_the_next_valence_band_eV": 0.06}, "structure": {"cell": {"a": 3.266, "c": 25.963}, "sites": [["W", "1a", 0, 0, 0], ["W", "1a", 0, 0, 0.5003], ["W", "1b", "1/3", "2/3", 0.2459], ["Mo", "1b", "1/3", "2/3", 0.7543], ["Se", "1a", 0, 0, 0.1813], ["Se", "1a", 0, 0, 0.3105], ["Se", "1a", 0, 0, 0.69], ["Se", "1a", 0, 0, 0.8187], ["Se", "1b", "1/3", "2/3", 0.4357], ["Se", "1b", "1/3", "2/3", 0.565], ["S", "1b", "1/3", "2/3", 0.059], ["S", "1b", "1/3", "2/3", 0.941]], "relaxed_in": "r²SCAN+rVV10", "starting_structure": "a calculated one from the Alexandria database"}, "ground_state": {"method": "r²SCAN+rVV10", "program": "dft", "energy_above_hull_meV_per_atom": 12, "magnetic_order": "none"}, "notes_on_the_results": {"notes": ["Electrons, whose edge lies at K: 0.29 mₑ in the ab plane and over 100000 along c, with a harmonic mean of 0.43. Their density-of-states mass, with all bands and valleys, is 0.95 mₑ. At the edge's own wavevector, the next band lies 0.67 eV higher. Among the states within 0.1 eV of the edge, that vertical distance falls to about 0.61 eV.", "The remaining notes are on the crystal's structure and ground state.", "At its size, the gap in r²SCAN+rVV10 is typically 20 to 40% too narrow, by our tests, and can be under half the real one."]}, "run_times": {"this_property": ["r²SCAN+rVV10 single point with band energies, 5 runs (12 atoms, 144 k-points): from 13 s (bands at 42 k-points) to 38 s (bands at 320 k-points) on 16 vCPUs (AMD EPYC), summing to 2.0 min.", "r²SCAN+rVV10 single point with band energies, 2 runs (12 atoms, 144 k-points): 14 s (bands at 1 k-point) and 16 s (bands at 6 k-points) on 4 vCPUs (AMD EPYC).", "BoltzTraP2, band interpolation and Boltzmann transport (12 atoms, 4 bands, 225 irreducible k-points): 19 s on 4 vCPUs (Intel Xeon).", "Together these used 36 vCPU-minutes."]}}